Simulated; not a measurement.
{"formula": "C10H30N4NiO6", "space_group": "P-1", "property": "magnetic ground state among collinear orders", "method": {"name": "r²SCAN+rVV10", "program": "dft", "known_error": "On insulators without a U in our tests, it told rightly whether a magnet has a net moment or is an antiferromagnet in 124 of 135, missed measured ordered moments by 0.4 μB on average, and gave an order to 9 of 22 that really have none. Its competing phases and elements may have used any of our builds. Put on one zero, their energies agreed within 0.13 meV per atom in nine of ten, but about one magnetic run in fifty ended in another state."}, "notes": ["The moments are spins alone, and a site's is that within a sphere whose radius is about 0.4 of its atom's shortest bond.", "A label such as O2 counts that element's sites, in the structure's order.", "Without a U, the gap in r²SCAN+rVV10 of a compound with moments on an open d shell can be several times too narrow."], "caution": "Some of these results are doubtful; see the notes after them.", "values": {"magnetic_order": "ferromagnetic", "kind_of_order_is_decided_in_this_method": false, "net_moment_μB_per_formula_unit": 2.0, "magnetisation_T": 0.059, "site_moments_μB": {"Ni": 1.63, "O2": 0.03}, "list_of_orders": [{"order": "spins opposed in all of the Ni–Ni pairs at 6.47 Å, all at 7.52 Å and none at 8.71 Å", "energy_meV_per_magnetic_atom": -0.1}, {"order": "spins opposed in all of the Ni–Ni pairs at 6.47 Å, none at 7.52 Å and none at 8.71 Å", "energy_meV_per_magnetic_atom": -0.1}, {"order": "spins opposed in none of the Ni–Ni pairs at 6.47 Å, all at 7.52 Å and all at 8.71 Å", "energy_meV_per_magnetic_atom": -0.1}, {"order": "spins opposed in all of the Ni–Ni pairs at 6.47 Å, none at 7.52 Å and all at 8.71 Å", "energy_meV_per_magnetic_atom": -0.1}, {"order": "parallel spins", "energy_meV_per_magnetic_atom": 0}]}, "structure": {"cell": {"a": 6.469, "b": 7.522, "c": 8.707, "alpha": 73.86, "beta": 82.07, "gamma": 77.2}, "sites": [["N", "2i", 0.1551, 0.2118, 0.8521], ["N", "2i", 0.2224, 0.9319, 0.1728], ["H", "2i", -0.0022, 0.3309, 0.1577], ["H", "2i", 0.0152, 0.2908, 0.4732], ["H", "2i", 0.0384, 0.0317, 0.3572], ["H", "2i", 0.0639, 0.3382, 0.8647], ["H", "2i", 0.1195, 0.6111, 0.3709], ["H", "2i", 0.2332, 0.3535, 0.1372], ["H", "2i", 0.2729, 0.8706, 0.4197], ["H", "2i", 0.2773, 0.3354, 0.6167], ["H", "2i", 0.2879, 0.0897, 0.6628], ["H", "2i", 0.2963, 0.201, 0.8962], ["H", "2i", 0.3159, 0.0312, 0.1457], ["H", "2i", 0.3195, 0.8136, 0.1509], ["H", "2i", 0.2994, 0.6218, 0.6733], ["H", "2i", 0.4363, 0.3336, 0.3438], ["H", "2i", 0.4914, 0.4724, 0.804], ["Ni", "1a", 0, 0, 0], ["C", "2i", 0.0196, 0.7396, 0.3964], ["C", "2i", 0.1417, 0.9003, 0.3429], ["C", "2i", 0.1896, 0.2228, 0.6792], ["C", "2i", 0.3681, 0.7352, 0.8598], ["C", "2i", 0.4327, 0.6179, 0.7388], ["O", "2i", 0.0928, 0.4004, 0.1853], ["O", "2i", 0.1715, 0.7977, 0.8845], ["O", "2i", 0.4883, 0.2367, 0.0708]], "relaxed_in": "r²SCAN+rVV10", "starting_structure": "a measured one from the Crystallography Open Database"}, "ground_state": {"method": "r²SCAN+rVV10", "program": "dft", "energy_above_hull_meV_per_atom": 59}, "notes_on_the_results": {"notes": ["By their coarse meshes of k-points, the list's energies can be several meV off.", "The lowest orders that were compared lie within 1 meV per magnetic atom of each other, so in this method the crystal would order only below about 10 K, if at all, unless other pairs of spins couple more strongly.", "Its volume ends 7% smaller than in the measured structure from which it began. The calculation leaves out thermal and zero-point expansion.", "The magnetic order is undecided, since the lowest states are too close to rank with confidence. One of them has opposed spins and no net moment, and the values are for another.", "No state is clearly lower than this one, of those found from nine collinear starts. The list's distances and energies, per Ni, are from rougher runs with fewer k-points, on the structure relaxed from parallel spins. With the full k-points, and relaxed only where that promised a gain, the best other state lies 0.1 meV per Ni lower. That is so slight that parallel spins are shown by convention. In the rougher runs, an opposed order at −0.1 meV per Ni has a gap in r²SCAN+rVV10 that is 0.06 eV wider than parallel spins'. The list leaves out further states, from −0.1 up.", "Removing the spin costs 1.7 eV with no atom moved, so that wasn't relaxed."]}}